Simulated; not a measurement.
{"formula": "Y3Ni2Cu9", "space_group": "Immm", "property": "optical response and colour of a metal", "method": {"name": "r²SCAN", "program": "dft", "known_error": "In our tests on 21 metals, its reflectance near 633 nm missed the measured one by 4 percentage points in the median, but by 19 to 28 in copper, TiN and AuAl₂, and in an earlier test by 38 in VN."}, "notes": ["The spectrum is that of independent particles, without local fields or spin–orbit coupling. The free electrons' damping isn't calculated, but taken as 0.1 eV. The transitions between bands are smeared by 0.1 eV, and their lifetimes, which would smooth peaks and dips, are left out.", "A reflectance is a flat surface's at normal incidence, and the colour is that of its mirror reflection in daylight. They and ε are means over polarisations. The film is free-standing and has that mean ε, and the sunlight is AM1.5G. The sphere is far smaller than the wavelength, and a value for a range is a mean over photon energy.", "r²SCAN puts the filled d bands of Cu too high, so any transitions from them begin too low, in a true metal by some tenths of an eV.", "The lowest plasmon is taken as the first energy at which ε₁ rises through zero with an ε₂ under 2, or under 5 if that zero is sharp. The strongest peak of energy loss can lie far higher. Over 8 eV ε₁ often grazes zero, so the plasmon can be many eV wide, and another zero could have counted. Its energy hasn't been tested against measurement."], "values": {"unscreened_plasma_energy_of_free_electrons_eV": 3.81, "least_unscreened_plasma_energy_over_polarisations_eV": 2.97, "polarisation_of_plasmon_and_onset": "along a", "lowest_plasmon_eV": 12.66, "interband_onset_eV": null, "reflectance_percent": {"450 nm": 55, "550 nm": 58, "633 nm": 64, "650 nm": 64}, "permittivity_at_633_nm": {"ε1": -9.1, "ε2": 17}, "interband_ε2": {"0.5 eV": 116, "0.75 eV": 58, "1 eV": 33, "1.25 eV": 25, "1.5 eV": 23, "2 eV": 16, "3 eV": 11, "5 eV": 5.4}, "plasmonic_quality_−ε1/ε2_at_633_nm": 0.52, "colour_CIELAB": {"L*": 81, "a*": 3, "b*": 4, "C*": 5}, "sunlight_absorbed_by_an_opaque_piece_percent": 34, "daylight_through_a_10_nm_film_percent": 28, "width_of_hyperbolic_range_eV": 0.0, "absorption_of_a_small_sphere_in_water_um2_per_um3": {"400 to 700 nm": 19, "700 to 1350 nm": 4.9}, "mean_interband_ε2_from_800_to_2500_nm": 44}, "structure": {"cell": {"a": 4.076, "b": 8.743, "c": 11.908}, "sites": [["Y", "2a", 0, 0, 0], ["Y", "4i", 0, 0, 0.3091], ["Ni", "4h", 0, 0.1953, 0.5], ["Cu", "2d", 0.5, 0, 0.5], ["Cu", "8l", 0, 0.2776, 0.1179], ["Cu", "8l", 0, 0.3542, 0.3276]], "relaxed_in": "r²SCAN", "starting_structure": "a calculated one from the Alexandria database"}, "ground_state": {"method": "r²SCAN", "program": "dft", "energy_above_hull_meV_per_atom": 44, "magnetic_order": "none"}, "notes_on_the_results": {"notes": ["The free electrons' plasma energy is 3.81 eV (4.8 along a, 3.0 along b and 3.5 along c). The plasmon is given for light polarised along a, where the crystal conducts best. That polarisation's ε₁ first rises through zero at 7.83 eV, but with an ε₂ of 2.6 that is too damped to count as a plasmon. With such a loss a zero counts only if its width is under a fifth of its energy, and this one's width is 4.02 eV. The lowest zero that is sharp, or has little loss, is the plasmon at 12.66 eV.", "For light polarised along a, the ε₂ of the transitions between bands is already over 1 at 0.3 eV, the lowest energy that is looked at, so no onset is given. A clear window, in which it stays under 1 just above the plasmon, is looked for only where the plasmon lies under 5 eV.", "At 633 nm, depending on the polarisation, it reflects 66% along a, 61% along b and 65% along c, a contrast of 5 points.", "The absorption of a small sphere of it in water has no strong, clear peak between 0.5 and 5 eV, but rises to 94 μm² per μm³ by 5 eV. The sphere's plasmon needs ε₁ near −3.5 and a small ε₂.", "From 7.83 eV to 8 eV, the highest that is looked at, ε₁ is negative for one polarisation and positive for another. But to count as hyperbolic it has to be larger in size than ε₂ in both, and no such range is 0.05 eV wide. Within that stretch it comes nearest at 7.92 eV, where ε is 0.09 + 2.7i along a, −1.0 + 2.7i along b and −0.74 + 2.5i along c."]}, "run_times": {"this_property": ["r²SCAN single point with independent-particle optics (14 atoms, 288 k-points, 144-point k-mesh for the optics, 212 bands, k·p interpolation between the k-points): 2.4 min on 4 vCPUs (Intel Xeon 6975P-C)."]}}